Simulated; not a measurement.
{"step": "CH3CCH* → CH3CC* + H*", "face": "Ru(10-15)", "about": "Part of a network of reactions for the thermal atomic layer deposition of Ru on itself. The slab was cut from the crystal at rev-vdW-DF2's lattice (a = 2.711, c = 4.276 Å), and is 7.2 Å thick, with its lowest 50% of atoms held. It has narrow (0001) terraces, between steps of both close-packed sorts. In rev-vdW-DF2's tests of this slab with Cl, CO and an adatom, a finer k-mesh than the energies' moved an energy of adsorption by up to 0.01 eV (0.6%), a wider cell (where the site was the same) by 0.01 eV (0.6%), and more held layers by 0.13 eV (7.0%), where the percentages are of those energies' mean size.", "method": "Plane-wave PAW DFT in our DFT code. rev-vdW-DF2 made the structures and vibrations, from starts that learned potentials proposed, and r²SCAN+rVV10, optB88-vdW and RPBE are single points on those structures. optB88-vdW is close kin to rev-vdW-DF2, so their agreement shows little, and RPBE has no dispersion, so it binds large fragments too weakly. A star marks what is adsorbed. Each fragment is alone in its cell on a clean face, where a film that grows is crowded and rough. Energies are electronic, with no zero-point energy unless they say so. The slab is Ru80, with its lowest 40 atoms held, in a cell of 1.35 nm² by 22.5 Å, with a dipole correction. Its k-mesh is 2×2 shifted for structures and 3×3 for energies, which are extrapolated from a Gaussian smearing of 0.2 eV. Each energy had a search for lower electronic states. rev-vdW-DF2's also tested for a magnet, and the other methods have spin only where it found one. Wavenumbers are with the slab held still, so by the reduced mass the stretch of a bond to one of its atoms is too low, by up to about half where that atom is much the lighter. Reactants and products are each at their lowest found, and apart, from runs that aren't among those timed here. Free molecules and solids were relaxed in rev-vdW-DF2 too, in cells and meshes of their own, and each method has one cutoff for them and the slab. Atoms count as bonded within 1.22 times the sum of their covalent radii plus 0.1 Å, and hollows of different stacking aren't told apart.", "search": "The learned potential PET-MAD began 18 scans and 40 guesses with the bonds half made, and refined the lowest, which it also tried at 24 other places. Another learned potential climbed from 32 copies of the lowest tops. DFT tried 2 of the lowest paths, and a lower one may exist. Moves between sites and conformers are taken to be faster than the step. One calculator jumped between all these structures, which is the likely cause of any warning on its trajectory's energy.", "known_errors": ["Against 15 barriers of small molecules on Ru, Rh, Ir and NiAl, derived from measurements (three are those of functionals that match molecular beams, one of them RPBE), the mean absolute error was 0.41 eV (46% of the mean size) in rev-vdW-DF2, 0.50 (55%) in r²SCAN+rVV10, 0.35 (39%) in optB88-vdW and 0.16 (18%) in RPBE. On average rev-vdW-DF2 put the 7 from the gas 0.56 eV (77%) too low, the 5 splittings on the surface 0.29 eV (31%) too low and the 3 recombinations 0.28 eV (22%) too high. In rev-vdW-DF2, 29 differences between them of over 0.2 eV (0.87 on average) were 58% off, and 86% had the right sign. So rev-vdW-DF2 missed our pass mark (0.2 eV and 25%, with differences under 50% off and 85% right in sign). RPBE met it. Trends between faces are barely tested. No measured case had a halogen, a precursor or a large ligand, or was on Mo or a silicide.", "A random 162 steps were searched again on PET-MAD alone, about three times as hard and from another seed. In rev-vdW-DF2 its top was over 0.1 eV lower (about 14% of a typical barrier) in 24, and that much higher in 11. Only 10 of the lower ones were converged saddles that lead to the products, and those were at most 0.5 eV lower.", "As a test of the program alone, VASP made r²SCAN+rVV10 single points on the same structures for 1099 steps of smaller fragments without spin. Its barriers differed from our DFT code's by a mean 0.004 eV (0.6% of their mean size), and by at most 0.03."], "outcome": "The top is a saddle that was converged on DFT's forces, with a negative curvature along its mode. DFT relaxations from its two sides gave the structures before and after it. Those could stop at 0.05 eV/Å, so either may be a shelf and no true minimum.", "top_above_the_reactants_eV": {"rev-vdW-DF2": 0.13, "r²SCAN+rVV10": 0.13, "optB88-vdW": 0.15, "RPBE": 0.14, "range": "0.02 eV, 15% of their mean size (0.02 eV without RPBE)"}, "top_above_the_free_molecule_eV": {"rev-vdW-DF2": -3.11, "r²SCAN+rVV10": -3.42, "optB88-vdW": -2.88, "RPBE": -2.05, "range": "1.37 eV, 48% of their mean size (0.54 eV without RPBE)", "signs": "agree"}, "reaction_energy_eV": {"rev-vdW-DF2": -0.54, "r²SCAN+rVV10": -0.58, "optB88-vdW": -0.56, "RPBE": -0.57, "range": "0.04 eV, 7% of their mean size (0.04 eV without RPBE)", "signs": "agree"}, "rates": {"about": "By transition-state theory, at kT/h over the highest in free energy of the top and the two sides, with no tunnelling, diffusion or count of equivalent paths. Where two fragments meet, a constant is per site, and is to be multiplied by both coverages. The adsorbate's atoms vibrate harmonically on a rigid slab, with imaginary modes and those under 50 cm⁻¹ raised to that, which understates the entropy of what is loosely bound.", "°C": [200, 300, 400], "forward": {"rev-vdW-DF2_zero_point_change_to_the_top_eV": -0.09, "rev-vdW-DF2_prefactor_over_the_top_at_300_°C_per_s": "8.8e+12", "log10_rate_constant_per_s": {"rev-vdW-DF2": [12.4, 12.6, 12.7], "r²SCAN+rVV10": [12.4, 12.6, 12.7], "optB88-vdW": [12.3, 12.5, 12.6], "RPBE": [12.3, 12.5, 12.6], "range": [0.1, 0.1, 0.1], "range_without_RPBE": [0.1, 0.1, 0.1]}}, "backward": {"rev-vdW-DF2_zero_point_change_to_the_top_eV": -0.02, "rev-vdW-DF2_prefactor_over_the_top_at_300_°C_per_s": "8.0e+12", "log10_rate_constant_per_s": {"rev-vdW-DF2": [5.9, 7.1, 8.0], "r²SCAN+rVV10": [5.5, 6.8, 7.7], "optB88-vdW": [5.6, 6.9, 7.8], "RPBE": [5.5, 6.8, 7.8], "range": [0.4, 0.3, 0.3], "range_without_RPBE": [0.4, 0.3, 0.3]}}, "from_the_gas": {"about": "Of an ideal gas that is trapped at every collision, and then either leaves or takes this step, on 15 sites a nm².", "collisions_per_site_and_s_at_10_Pa": [13000.0, 12000.0, 11000.0], "log10_chance_per_collision": {"rev-vdW-DF2": [0.0, 0.0, 0.0], "r²SCAN+rVV10": [0.0, 0.0, 0.0], "optB88-vdW": [0.0, 0.0, 0.0], "RPBE": [0.0, 0.0, 0.0], "range": [0.0, 0.0, 0.0], "range_without_RPBE": [0.0, 0.0, 0.0]}}}, "in_rev-vdW-DF2": {"apart": {"CH3CCH*": "C to 3 Ru; H to 1 Ru; C to 2 Ru", "CH3CC*": "C to 3 Ru; C to 2 Ru", "H*": "H to 2 Ru"}, "along_the_path": {"before": {"eV_against_the_top_on_the_structures_mesh": -0.14, "parting_C1–H2_Å": 1.19, "bonded": "C to 3 Ru; H to 1 Ru; C to 2 Ru"}, "top": {"eV_against_the_top_on_the_structures_mesh": 0.0, "parting_C1–H2_Å": 1.55, "bonded": "C to 3 Ru; H to 1 Ru; C to 2 Ru"}, "after": {"eV_against_the_top_on_the_structures_mesh": -0.65, "parting_C1–H2_Å": 3.26, "bonded": "C to 3 Ru; H to 3 Ru; C to 2 Ru"}}, "at_the_top": {"bonds_to_the_slab_Å": {"C1–Ru(s)": [2.06, 2.08, 2.08], "H2–Ru(s)": [1.68], "C3–Ru(s)": [2.15, 2.15]}, "own_bonds_Å": {"C1–C3": 1.43, "C3–C4": 1.51, "C4–H5": 1.1, "C4–H6": 1.1, "C4–H7": 1.1}, "bader_charge_e": -0.69, "bader_charges_e": {"C1": -0.45, "H2": -0.05, "C3": -0.27, "C4": 0.02, "H5": 0.02, "H6": 0.01, "H7": 0.02}, "work_function_eV": {"clean": 4.87, "with_it": 4.63}, "d_band_centre_of_the_bonded_atoms_when_clean_eV": -1.45, "largest_move_of_a_slab_atom_Å": 0.12, "wavenumbers_cm-1": "766i 94 147 166 295 312 351 394 419 640 908 944 1036 1227 1333 1412 1426 1810 2906 2958 3012", "structure_Å": "C1 0.00 0.00 0.00; H2 -1.26 -0.14 0.89; C3 1.13 0.12 0.87; C4 0.99 0.10 2.37; H5 0.33 0.92 2.70; H6 1.96 0.22 2.88; H7 0.54 -0.85 2.70; Ru(s) 0.12 1.43 -1.50; Ru(s) 0.42 -1.37 -1.50; Ru(s) -1.95 -0.21 -0.64; Ru(s) 2.37 1.58 -0.10; Ru(s) 2.66 -1.03 -0.10"}}, "notes": ["No barrier was sought between the gas and its adsorbed state."], "run_times": ["a search for a fragment's poses with the learned potential PET-MAD (87 atoms): 581 s on 16 vCPUs (Intel Xeon).", "a search for a step's saddles with the learned potential PET-MAD (87 atoms): 1,207 s on 16 vCPUs (Intel Xeon).", "rev-vdW-DF2 search for a saddle and its ends in our DFT code, with the learned potential PET-MAD choosing the steps (87 atoms): 1,928 s on 16 vCPUs (Intel Xeon).", "rev-vdW-DF2 relaxation of a slab in our DFT code (80 atoms): 45 s on 16 vCPUs (AMD EPYC).", "rev-vdW-DF2 single point on a slab in our DFT code, with a search for lower electronic states, 3 runs (80 to 87 atoms): 29 to 1,730 s each on 16 vCPUs (AMD EPYC, Intel Xeon).", "r²SCAN+rVV10 single point on a slab in our DFT code, with a search for lower electronic states, 2 runs (80 to 87 atoms): 156 to 286 s each on 16 vCPUs (AMD EPYC).", "optB88-vdW single point on a slab in our DFT code, with a search for lower electronic states, 2 runs (80 to 87 atoms): 54 to 77 s each on 16 vCPUs (AMD EPYC).", "RPBE single point on a slab in our DFT code, with a search for lower electronic states, 2 runs (80 to 87 atoms): 37 to 56 s each on 16 vCPUs (AMD EPYC).", "searches for saddles and their ends with a learned potential, and not DFT (87 atoms): 21 s on one shared H100.", "rev-vdW-DF2 force constants of an adsorbate by finite differences in our DFT code, 2 runs (87 atoms): 497 to 1,348 s each on 16 vCPUs (AMD EPYC, Intel Xeon)."]}